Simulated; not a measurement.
{"series": "Ions by the loss of Br from TeOₙBr, in the gas", "what_changes": "the number of O ligands, n", "about": "These values are gathered from the members' own records, and the series may have further members that aren't given here. A pair of members is compared in the methods that have both. The methods disagree on it if two put it in opposite orders, each by more than any stated margin, and it's otherwise too close to tell if one is within that margin. Signs are counted likewise. A percentage is null where the mean size is within the margin. Agreement between methods doesn't show that they're right.", "quantities": [{"quantity": "the threshold at 0 K of dissociative attachment, with the electron on what is lost, in eV", "methods_and_checks": ["A threshold is the least energy that an electron has to bring for the parts at rest, with no barrier or resonance calculated, and a negative one means that the step gives out energy. Single points in PySCF, in a triple-zeta basis with diffuse functions (quadruple zeta for CCSD(T)), on ωB97X-D3(BJ) structures, with a shared spin–orbit shift and, unless the value is vertical, zero-point energy. A member may never have been made. Each ion has the lowest form that any start reached. Other isomers weren't searched for, and may lie lower. Thresholds of attachment aren't checked against measurements."], "members": [{"member": "e⁻ + TeBr → Te + Br⁻", "ωB97M-V": -1.09, "PBE0-D3(BJ)": -0.93, "r²SCAN-D4": -0.99, "B2GP-PLYP-D3(BJ)": -1.06, "CCSD(T)": -1.14}, {"member": "e⁻ + TeOBr → TeO + Br⁻", "ωB97M-V": -1.27, "PBE0-D3(BJ)": -1.13, "r²SCAN-D4": -1.16, "B2GP-PLYP-D3(BJ)": -1.31, "CCSD(T)": -1.26}, {"member": "e⁻ + TeO2Br → TeO2 + Br⁻", "ωB97M-V": -2.55, "PBE0-D3(BJ)": -2.27, "r²SCAN-D4": -2.26, "B2GP-PLYP-D3(BJ)": -2.72, "CCSD(T)": -2.69}], "agreement": {"margin": 0.05, "all methods": {"on_each_member's_sign": {"agree": 3, "disagree": 0}, "on_each_pair's_order": {"agree": 3, "disagree": 0}}, "PBE0-D3(BJ) against ωB97M-V": {"on_each_member's_sign": {"agree": 3, "disagree": 0}, "on_each_pair's_order": {"agree": 3, "disagree": 0}, "mean_difference": 0.193, "mean_absolute_difference_as_percent_of_the_mean_size": 11.8, "mean_absolute_difference_in_changes_between_members_as_percent_of_their_mean_size": 9.6}, "r²SCAN-D4 against ωB97M-V": {"on_each_member's_sign": {"agree": 3, "disagree": 0}, "on_each_pair's_order": {"agree": 3, "disagree": 0}, "mean_difference": 0.167, "mean_absolute_difference_as_percent_of_the_mean_size": 10.2, "mean_absolute_difference_in_changes_between_members_as_percent_of_their_mean_size": 13.0}, "B2GP-PLYP-D3(BJ) against ωB97M-V": {"on_each_member's_sign": {"agree": 3, "disagree": 0}, "on_each_pair's_order": {"agree": 3, "disagree": 0}, "mean_difference": -0.06, "mean_absolute_difference_as_percent_of_the_mean_size": 4.9, "mean_absolute_difference_in_changes_between_members_as_percent_of_their_mean_size": 13.7}, "CCSD(T) against ωB97M-V": {"on_each_member's_sign": {"agree": 3, "disagree": 0}, "on_each_pair's_order": {"agree": 3, "disagree": 0}, "mean_difference": -0.06, "mean_absolute_difference_as_percent_of_the_mean_size": 4.1, "mean_absolute_difference_in_changes_between_members_as_percent_of_their_mean_size": 10.3}}}, {"quantity": "the threshold at 0 K of dissociative ionisation, in eV", "methods_and_checks": ["A threshold is the least energy that an electron has to bring for the parts at rest, with no barrier or resonance calculated, and a negative one means that the step gives out energy. Single points in PySCF, in a triple-zeta basis with diffuse functions (quadruple zeta for CCSD(T)), on ωB97X-D3(BJ) structures, with a shared spin–orbit shift and, unless the value is vertical, zero-point energy. A member may never have been made. Each ion has the lowest form that any start reached. Other isomers weren't searched for, and may lie lower. The check that follows covers only the members that are marked as within it. On 16 measured thresholds of dissociative ionisation (of halomethanes, three hydrides and three carbonyls), ωB97M-V is off by a mean of 0.25 eV (2.1%), which passes the limit of 3% that was set beforehand, as do its trends."], "members": [{"member": "e⁻ + TeBr → Te⁺ + Br + 2 e⁻", "ωB97M-V": 11.14, "PBE0-D3(BJ)": 11.32, "r²SCAN-D4": 11.36, "B2GP-PLYP-D3(BJ)": 11.07, "CCSD(T)": 10.98}, {"member": "e⁻ + TeOBr → TeO⁺ + Br + 2 e⁻", "ωB97M-V": 11.3, "PBE0-D3(BJ)": 11.57, "r²SCAN-D4": 11.62, "B2GP-PLYP-D3(BJ)": 11.07, "CCSD(T)": 11.15}, {"member": "e⁻ + TeO2Br → TeO2⁺ + Br + 2 e⁻", "note": "In the reference determinant of CCSD(T), TeO2⁺ is a mixture of spins (⟨S²⟩ is 0.92, against 0.75 for a pure doublet), which makes CCSD(T) less sure.", "ωB97M-V": 11.38, "PBE0-D3(BJ)": 11.65, "r²SCAN-D4": 11.72, "B2GP-PLYP-D3(BJ)": 11.4, "CCSD(T)": 11.48}], "agreement": {"margin": 0.05, "all methods": {"on_each_member's_sign": {"agree": 3, "disagree": 0}, "on_each_pair's_order": {"agree": 2, "disagree": 0, "too_close_to_tell": 1}}, "PBE0-D3(BJ) against ωB97M-V": {"on_each_member's_sign": {"agree": 3, "disagree": 0}, "on_each_pair's_order": {"agree": 3, "disagree": 0}, "mean_difference": 0.24, "mean_absolute_difference_as_percent_of_the_mean_size": 2.1, "mean_absolute_difference_in_changes_between_members_as_percent_of_their_mean_size": 37.5}, "r²SCAN-D4 against ωB97M-V": {"on_each_member's_sign": {"agree": 3, "disagree": 0}, "on_each_pair's_order": {"agree": 3, "disagree": 0}, "mean_difference": 0.293, "mean_absolute_difference_as_percent_of_the_mean_size": 2.6, "mean_absolute_difference_in_changes_between_members_as_percent_of_their_mean_size": 50.0}, "B2GP-PLYP-D3(BJ) against ωB97M-V": {"on_each_member's_sign": {"agree": 3, "disagree": 0}, "on_each_pair's_order": {"agree": 2, "disagree": 0, "too_close_to_tell": 1}, "mean_difference": -0.0933, "mean_absolute_difference_as_percent_of_the_mean_size": 0.9, "mean_absolute_difference_in_changes_between_members_as_percent_of_their_mean_size": 104.2}, "CCSD(T) against ωB97M-V": {"on_each_member's_sign": {"agree": 3, "disagree": 0}, "on_each_pair's_order": {"agree": 3, "disagree": 0}, "mean_difference": -0.07, "mean_absolute_difference_as_percent_of_the_mean_size": 1.2, "mean_absolute_difference_in_changes_between_members_as_percent_of_their_mean_size": 108.3}}}, {"quantity": "the threshold at 0 K of dissociative attachment, with the electron on what remains, in eV", "methods_and_checks": ["A threshold is the least energy that an electron has to bring for the parts at rest, with no barrier or resonance calculated, and a negative one means that the step gives out energy. Single points in PySCF, in a triple-zeta basis with diffuse functions (quadruple zeta for CCSD(T)), on ωB97X-D3(BJ) structures, with a shared spin–orbit shift and, unless the value is vertical, zero-point energy. A member may never have been made. Each ion has the lowest form that any start reached. Other isomers weren't searched for, and may lie lower. Thresholds of attachment aren't checked against measurements."], "members": [{"member": "e⁻ + TeBr → Te⁻ + Br", "ωB97M-V": 0.24, "PBE0-D3(BJ)": 0.41, "r²SCAN-D4": 0.41, "B2GP-PLYP-D3(BJ)": 0.34, "CCSD(T)": 0.26}, {"member": "e⁻ + TeOBr → TeO⁻ + Br", "ωB97M-V": 0.22, "PBE0-D3(BJ)": 0.45, "r²SCAN-D4": 0.55, "B2GP-PLYP-D3(BJ)": 0.4, "CCSD(T)": 0.31}, {"member": "e⁻ + TeO2Br → TeO2⁻ + Br", "ωB97M-V": -1.64, "PBE0-D3(BJ)": -1.32, "r²SCAN-D4": -1.19, "B2GP-PLYP-D3(BJ)": -1.6, "CCSD(T)": -1.56}], "agreement": {"margin": 0.05, "all methods": {"on_each_member's_sign": {"agree": 3, "disagree": 0}, "on_each_pair's_order": {"agree": 2, "disagree": 0, "too_close_to_tell": 1}}, "PBE0-D3(BJ) against ωB97M-V": {"on_each_member's_sign": {"agree": 3, "disagree": 0}, "on_each_pair's_order": {"agree": 2, "disagree": 0, "too_close_to_tell": 1}, "mean_difference": 0.24, "mean_absolute_difference_as_percent_of_the_mean_size": 34.3, "mean_absolute_difference_in_changes_between_members_as_percent_of_their_mean_size": 8.0}, "r²SCAN-D4 against ωB97M-V": {"on_each_member's_sign": {"agree": 3, "disagree": 0}, "on_each_pair's_order": {"agree": 2, "disagree": 0, "too_close_to_tell": 1}, "mean_difference": 0.317, "mean_absolute_difference_as_percent_of_the_mean_size": 45.2, "mean_absolute_difference_in_changes_between_members_as_percent_of_their_mean_size": 14.9}, "B2GP-PLYP-D3(BJ) against ωB97M-V": {"on_each_member's_sign": {"agree": 3, "disagree": 0}, "on_each_pair's_order": {"agree": 2, "disagree": 0, "too_close_to_tell": 1}, "mean_difference": 0.107, "mean_absolute_difference_as_percent_of_the_mean_size": 15.2, "mean_absolute_difference_in_changes_between_members_as_percent_of_their_mean_size": 7.4}, "CCSD(T) against ωB97M-V": {"on_each_member's_sign": {"agree": 3, "disagree": 0}, "on_each_pair's_order": {"agree": 2, "disagree": 0, "too_close_to_tell": 1}, "mean_difference": 0.0633, "mean_absolute_difference_as_percent_of_the_mean_size": 9.0, "mean_absolute_difference_in_changes_between_members_as_percent_of_their_mean_size": 3.7}}}]}